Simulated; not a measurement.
{"formula": "AlN", "space_group": "P6_3mc", "property": "band gap's change with temperature", "method": {"name": "the non-adiabatic theory of Allen, Heine and Cardona, with r²SCAN's electrons and harmonic phonons from displaced atoms in a supercell, and a learned potential's thermal expansion", "program": "VASP 6.6.1, with our DFT code for the Born charges, the electronic permittivity and the expansion's effect on the gap; UPET 0.3.1 for the learned potentials; phonopy 4.13.0 to test the phonons; and our own scripts for the force constants, the longest polar waves, Fröhlich's estimate and the expansion", "known_error": "In our tests on tetrahedral group IV, III–V and II–VI semiconductors, 12 slopes near 300 K were typically 12% off measurement, mostly too gentle, and 15 zero-point shifts 40% off (most against the values in Miglio et al., arXiv:2011.12765), mostly too large in size, but other crystals may err far more: in LiH the method missed nearly all of the gap's measured fall from 0 to 300 K."}, "notes": ["Each shift, and each change of the cell, is from the static crystal, whose atoms are at rest. A band edge's shift is positive upward in energy. The edges' wave vectors are the ground state's, and a real or warm crystal may order its valleys otherwise. Excitons, spin–orbit coupling and the phonons' anharmonicity are left out.", "The thermal expansion is by the quasi-harmonic approximation to first order, in the learned potential PET-OMAD, on a structure that the potential relaxed and DFT didn't. Its strains are put on the cell that is given, and DFT gives their effect on the gap.", "Such potentials' expansions are typically 10 to 20% off measurement, and sometimes far more, and they often err on which axis expands more.", "The phonons were calculated in one supercell, of 72 atoms and with one wave vector for its electrons, and interpolated to a mesh of 36×36×24, with a correction for longer polar waves.", "A broadening of the levels by 20 meV leaves the polar phonons' part of the slope unsure by about 20%, and usually too steep.", "The interpolation has the atoms' dipoles but not their quadrupoles, which overstates the piezoelectric coupling to sound, and can steepen the gap's fall by a few hundredths of a meV/K.", "Fröhlich's binding, αħω, is what the field of the polar phonons alone would give a carrier at its band edge, and is only for comparison. Its mass is the square of the mean of √m over directions and over the edge's bands, a polar phonon's energy from the edge.", "The gap at 300 K is the ground state's gap plus the shift, so it has that gap's error.", "The remaining notes are on the crystal's structure and ground state.", "The gap in r²SCAN is typically 20 to 30% too narrow, by our tests."], "caution": "The crystal's structure or ground state is in some doubt; see the notes after the results.", "structure": {"cell": {"a": 3.107, "c": 4.978}, "sites": [["Al", "2b", "1/3", "2/3", 0], ["N", "2b", "1/3", "2/3", 0.3816]], "relaxed_in": "r²SCAN", "starting_structure": "a measured one from the Crystallography Open Database"}, "values": {"slope_at_300_K_meV_per_K": -0.54, "zero_point_shift_meV": -473, "shift_at_300_K_meV": -548, "change_from_0_to_300_K_meV": -75, "band_gap_at_300_K_in_r²SCAN_eV": 4.33, "by_vibrations_at_a_fixed_lattice": {"slope_at_300_K_meV_per_K": -0.43, "zero_point_shift_meV": -389, "shift_at_300_K_meV": -451}, "by_thermal_expansion": {"slope_at_300_K_meV_per_K": -0.11, "zero_point_shift_meV": -84, "shift_at_300_K_meV": -96}, "valence_edge_at_a_fixed_lattice": {"at": "Γ", "slope_at_300_K_meV_per_K": 0.19, "zero_point_shift_meV": 206, "shift_at_300_K_meV": 234}, "conduction_edge_at_a_fixed_lattice": {"at": "Γ", "slope_at_300_K_meV_per_K": -0.24, "zero_point_shift_meV": -183, "shift_at_300_K_meV": -217}, "frohlich_coupling": {"hole": 1.5, "electron": 0.7}, "frohlich_binding_meV": {"hole": 172, "electron": 80}, "frohlich_mass_m_e": {"hole": 1.5, "electron": 0.31}, "mean_electronic_permittivity": 4.2, "mean_static_permittivity": 8.1, "mean_polar_phonon_meV": 114, "mean_phonon_meV": 66, "rms_displacement_along_one_axis_pm": {"N": {"0 K": 4.7, "300 K": 5.8}, "Al": {"0 K": 4.1, "300 K": 5.5}}, "volume_change_in_a_learned_potential_percent": {"0 K": 0.89, "300 K": 1.01}, "axes_change_at_300_K_in_a_learned_potential_percent": {"a": 0.37, "c": 0.27}}, "measured": ["The measured band gap is 6.09 eV, at 10 K, by cathodoluminescence, on a homoepitaxial film, taken here to be of the form with space group P6_3mc (van Deurzen et al., arXiv:2305.10542, 2023).", "The measured slope of the gap with temperature is −0.58 meV/K, at 295 K (quoted by Wu et al., Journal of Applied Physics, 2003).", "The measured zero-point shift of the gap is −350 meV, from extrapolating the gap's dependence on temperature (quoted by Miglio et al., arXiv:2011.12765, 2020).", "Another published value of the zero-point shift of the gap is −483 meV, from extrapolating the gap's dependence on temperature (quoted by Miglio et al., arXiv:2011.12765, 2020).", "A measured gap includes the effects of vibrations and of spin–orbit coupling, which usually narrow it, and an optical one is lower again by the exciton's binding. Where the gap is indirect, a value that isn't said to be direct or indirect may be the lowest direct gap.", "Measured: band gap 6.2 eV (wurtzite, 298 K).", "Measured: band gap 6.28 eV (hexagonal, 0 K).", "Measured: electronic permittivity 4.6.", "Measured: static permittivity 8.5 (wurtzite, approximate).", "Measured: static permittivity 9 (approximate).", "Measured: static permittivity 8.5 (hexagonal)."], "ground_state": {"method": "r²SCAN", "program": "our DFT code", "energy_above_hull_meV_per_atom": 0, "band_gap_eV": 4.88, "magnetic_order": "none"}, "notes_on_the_results": {"notes": ["A second learned potential, PET-MAD, gives its own expansion, likewise of a structure that it relaxed, which moves the gap by −89 meV at 0 K and −102 meV at 300 K, with a slope of −0.114 meV/K.", "Halving that mesh moves the shifts at 0 and 300 K by 3 and 2 meV, and the slope by 0.02 meV/K.", "In VASP's runs for the vibrations, the gap between the wave vectors of the ground state's edges is 4.91 eV before any shift.", "The remaining notes are on the crystal's structure and ground state.", "Only estimates put some other structures of this formula higher, so one may still be lower. They rest partly on a stored DFT result in our DFT code's r²SCAN, and partly on structures that a learned potential relaxed, and DFT didn't."]}, "run_times": {"this_property": ["Our DFT code, r²SCAN single point, 8 runs (4 atoms): from 1 s (320 k-points) to 5 s (1,152 k-points) on 4 vCPUs, summing to 19 s.", "Our DFT code, r²SCAN DFPT permittivity and Born charges with their ground state (4 atoms, 320 k-points, 384-point k-mesh for the field's response in a reduced basis): 17 s on 4 vCPUs (Intel Xeon).", "The learned potential PET-OMAD, relaxation, and quasi-harmonic phonons in supercells (4-atom unit cell): 74 s on 4 vCPUs (AMD EPYC).", "Our DFT code, r²SCAN single point with band energies, 7 runs (4 atoms, 320 k-points): from 2 s (bands at 60 k-points) to 3 s (bands at 64 k-points) on 4 vCPUs, summing to 15 s.", "The learned potential PET-MAD, relaxation, and quasi-harmonic phonons in supercells (4-atom unit cell): 98 s on 4 vCPUs (AMD EPYC)."]}}